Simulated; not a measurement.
{"formula": "TbBiI6", "space_group": "C2", "property": "relaxed structure and formation energy", "method": {"name": "r²SCAN+rVV10", "program": "Our DFT code, and our DFT code for spin–orbit coupling", "known_error": "On layered crystals in our tests, it missed measured formation enthalpies by 0.08 eV per atom and volumes by 1.9% on average. Its competing phases and elements may have used any of our builds. Put on one zero, their energies agreed within 0.13 meV per atom in nine of ten, but about one magnetic run in fifty ended in another state."}, "notes": ["The values with spin–orbit coupling rest on a further run, with no atom moved. All the others leave it out. In our tests on four compounds of Pb, formation energies lay 0.12 eV per atom below measured enthalpies on average without the coupling, and 0.03 below with it.", "The hull is built from a list of measured and predicted phases of these elements, in the same method. Most of those were relaxed by a learned potential and then loosely by DFT, which in a few left the potential's cell as it was.", "A label such as I1 counts that element's sites, in the structure's order.", "Through its 6 I, Tb shares edges with 3 Bi. Through its 6 I, Bi shares edges with 3 Tb.", "Our list of phases has no other structure of this formula, so none was compared.", "Tb is calculated as trivalent, with its 4f electrons held in the core, so their moment and levels are left out. Its PAW file is pslibrary's, regenerated with an added f projector that was set by agreement with VASP.", "Without spin–orbit coupling, the gap in r²SCAN+rVV10 of a compound of Pb, Bi or Po can be far wider than the real one, as it is in PbTe and Bi₂Te₃.", "With spin–orbit coupling a gap in r²SCAN+rVV10 is usually too narrow, so it needn't be nearer the real one than the gap without."], "values": {"formation_energy_eV_per_atom": -1.062, "energy_above_hull_meV_per_atom": 4, "band_gap_eV": 3.05, "gap_is_direct": false, "least_direct_gap_eV": 3.17, "density_g_per_cm3": 5.45, "volume_Å3_per_atom": 43.03, "magnetic_order_without_4f_moments": "none", "formation_energy_with_spin_orbit_eV_per_atom": -1.012, "band_gap_with_spin_orbit_eV": 2.03, "least_direct_gap_with_spin_orbit_eV": 2.09, "dimensions_of_bonding": 2, "is_polar": true, "nearest_neighbours_Å": {"Tb–I": 3.03, "Bi–I": 3.08}, "neighbours": {"Tb": "6 I (2 at 3.03 and 4 at 3.04 Å) [TbI₆ octahedron]", "Bi": "6 I (4 at 3.08 and 2 at 3.09 Å) [BiI₆ octahedron]", "I1": "1 Tb at 3.04 Å and 1 Bi at 3.09 Å", "I2": "1 Tb at 3.04 Å and 1 Bi at 3.08 Å", "I3": "1 Tb at 3.03 Å and 1 Bi at 3.08 Å"}, "lowest_mixture_of_other_formulas": [{"formula": "BiI3", "space_group": "R-3", "share_of_atoms": 0.5, "formation_energy_eV_per_atom": -0.513, "structure_is_from": "the Materials Project"}, {"formula": "TbI3", "space_group": "R-3", "share_of_atoms": 0.5, "formation_energy_eV_per_atom": -1.618, "structure_is_by_analogy": true}], "energy_above_that_mixture_meV_per_atom": 4}, "structure": {"cell": {"a": 7.546, "b": 13.063, "c": 7.416, "beta": 109.65}, "sites": [["Tb", "2a", 0, 0, 0], ["Bi", "2a", 0, 0.3333, 0], ["I", "4c", 0.2441, 0.164, 0.2562], ["I", "4c", 0.2446, 0.9991, 0.748], ["I", "4c", 0.2487, 0.837, 0.2527]], "relaxed_in": "r²SCAN+rVV10", "before_relaxation": {"source": "a calculated one from the Open Quantum Materials Database", "space_group": "C2", "cell": {"a": 7.756, "b": 13.461, "c": 7.747, "beta": 109.02}, "sites": [["Tb", "2a", 0, 0, 0], ["Bi", "2a", 0, 0.3321, 0], ["I", "4c", 0.2262, 0.1629, 0.247], ["I", "4c", 0.2425, 0.9922, 0.7579], ["I", "4c", 0.2489, 0.8426, 0.2419]]}}, "notes_on_the_results": {"notes": ["DFT reaches this structure both by itself and after a learned potential has taken the relaxation's first steps. No distortion of lower symmetry was looked for, except any that an order of spins or orbitals brings, so the crystal may be unstable against one.", "The strongest bonds, judged by their lengths, form layers, and the shortest contact between those is I–I at 4.23 Å.", "The formation energy is relative to hcp Tb (with weak ferromagnetic 5d moments in r²SCAN+rVV10; another order or stacking of that metal may lie slightly lower), rhombohedral Bi and solid I₂.", "Formation energies here have false steps from one lanthanide to the next. The energy above the hull mostly cancels these steps. These calculations overstate the lanthanides' contraction. In our r²SCAN tests against measured cells, insulators' volumes were typically 2% too large with Pr or Nd and 1 to 2% too small with Dy to Tm, against 0.5% too large with Y, La or Lu.", "No moments survive from a start with parallel spins.", "The band gap is indirect, from the zone-boundary point k = (0, 1, 0) to the zone-boundary point k = (0.5, 0.5, −0.5). The least direct gap lies at the zone-boundary point k = (0, 1, 0). Here k is in the reciprocal axes of the conventional cell.", "The earlier builds can't add it with PAW files that hold 4f electrons in the core. The two runs' gaps are 2.03 eV with the coupling and 3.05 eV without it, and the gap that is given adds that change to the ground state's own."]}, "run_times": {"relaxation_and_ground_state": ["The learned potential PET-OMat, first guess at the structure, which DFT may not use (8 atoms): 7 s on 4 vCPUs (Intel Xeon).", "Our DFT code, r²SCAN+rVV10 single point, 2 runs (8 atoms, 3×3×3 k-mesh, spin-polarised): 14 to 22 s each on 4 vCPUs (AMD EPYC).", "Our DFT code, r²SCAN+rVV10 relaxation, 2 runs (8 atoms): 15 s (3×3×3 k-mesh, 8 steps) and 18 s (5×5×5 k-mesh, 2 steps) on 16 vCPUs (Intel Xeon).", "Our DFT code, r²SCAN+rVV10 relaxation, 3 runs (8 atoms, 3×3×3 k-mesh): from 6 s (2 steps) to 11 s (5 steps) on 4 vCPUs (AMD EPYC), summing to 26 s.", "Our DFT code, r²SCAN+rVV10 single point with band energies (8 atoms, 3×3×3 k-mesh, bands at 78 k-points): 21 s on 16 vCPUs (Intel Xeon).", "Our DFT code, r²SCAN+rVV10 single point with band energies, 2 runs (8 atoms, 3×3×3 k-mesh): 12 s (bands at 34 k-points) and 14 s (bands at 37 k-points) on 4 vCPUs (AMD EPYC).", "Our DFT code, r²SCAN+rVV10 single point with band energies (8 atoms, 3×3×3 k-mesh, bands at 10 k-points): 20 s on 4 vCPUs (Intel Xeon).", "Our DFT code, r²SCAN+rVV10+SOC single point with band energies (8 atoms, 3×3×3 k-mesh, bands at 10 k-points, with a search for the band edges over many further k-points): 2.9 min on 4 vCPUs (Intel Xeon).", "Together these used 34 vCPU-minutes."]}}